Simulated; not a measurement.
{"formula": "ScCuSn2", "space_group": "Cmcm", "property": "plasma frequency and Fermi velocity", "method": {"name": "r²SCAN", "program": "The DFT code and BoltzTraP2 26.3.1", "known_error": "In our tests on 28 metals, its plasma frequencies missed the measured ones by 13% in the median and were mostly too high, most of all in the magnets Fe and FeSn, at 1.7 and 2.6 times the measured."}, "notes": ["BoltzTraP2 interpolated the bands from 3882 irreducible k-points. The sums over the Fermi surface are at 300 K, without spin–orbit coupling. The plasma frequency is Drude's, unscreened. All electrons are taken to have one mean free path λ, which isn't calculated. Correlations that make electrons heavier are left out.", "The remaining notes are on the crystal's structure and ground state.", "r²SCAN puts grey tin, the reference for Sn, about 0.1 eV per atom too far below white tin, the metal (against the real difference in Mehl et al., arXiv:2010.07168). So a metal's formation energy can be about 0.1 eV too high for each Sn atom, as our fit to measured intermetallics also finds, with a wide scatter. That changes its energy above the hull only where elemental Sn is a competing phase."], "caution": "The crystal's structure or ground state is in some doubt; see the notes after the results.", "values": {"plasma_frequency_eV": 3.8, "rms_fermi_velocity_1e5_m_per_s": 5.66, "resistivity_times_mean_free_path_1e-16_ohm_m2": 20.6, "lowest_plasma_frequency_eV": 2.76, "highest_plasma_frequency_eV": 4.95, "resistivity_times_mean_free_path_along_best_axis_1e-16_ohm_m2": 13.1, "resistivity_times_mean_free_path_along_worst_axis_1e-16_ohm_m2": 34.6}, "structure": {"cell": {"a": 3.916, "b": 18.393, "c": 4.771}, "sites": [["Sc", "4c", 0, 0.0991, 0.25], ["Cu", "4c", 0, 0.3286, 0.25], ["Sn", "4c", 0, 0.4613, 0.25], ["Sn", "4c", 0, 0.7356, 0.25]], "relaxed_in": "r²SCAN", "starting_structure": "a guess, made by putting other elements into a known structure and scaling its cell"}, "ground_state": {"method": "r²SCAN", "program": "dft", "energy_above_hull_meV_per_atom": 295, "magnetic_order": "none"}, "notes_on_the_results": {"notes": ["The plasma frequency is 4.95 eV along c, 3.36 along a and 2.76 along b, with a root mean square of 3.80. On their own k-mesh, these sums have 0.37 states per eV and atom at the Fermi level.", "The resistivity times λ is 13.1 × 10⁻¹⁶ Ω m² along c, 24.6 along a and 34.6 along b, with a harmonic mean of 20.6.", "The remaining notes are on the crystal's structure and ground state.", "The crystal's relaxation moved far from the starting structure."]}, "run_times": {"this_property": ["r²SCAN single point with band energies (8 atoms, 280 k-points, bands at 96 k-points): 19 s on 4 vCPUs (Intel Xeon).", "r²SCAN single point with band energies, 10 runs (8 atoms, 280 k-points): from 9 s (bands at 224 k-points) to 29 s (bands at 1,294 k-points) on 16 vCPUs (AMD EPYC), summing to 3.2 min.", "BoltzTraP2, band interpolation and Boltzmann transport, 4 runs (8 atoms, 7 bands): from 5 s (96 irreducible k-points) to 13 s (1,410 irreducible k-points) on 4 vCPUs (Intel Xeon), summing to 30 s.", "BoltzTraP2, band interpolation and Boltzmann transport (8 atoms, 7 bands, 3,882 irreducible k-points): 58 s on 32 vCPUs (AMD EPYC).", "Together these used 85 vCPU-minutes."]}}